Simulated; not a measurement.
{"formula": "Cu2NpCl6", "space_group": "P2_1/c", "property": "magnetic ground state among collinear orders", "method": {"name": "r²SCAN+rVV10", "program": "dft", "known_error": "On compounds of Ce, Yb and the actinides in our tests, it told rightly whether a magnet has a net moment or is an antiferromagnet in 29 of 41, and gave moments to 30 of 43 that have no magnetic order."}, "notes": ["The moments are spins alone, and a site's is that within a sphere whose radius is about 0.4 of its atom's shortest bond.", "The values with spin–orbit coupling rest on a further run, with no atom moved and the spins started along c. All the others leave it out. A small change in an actinide's spin doesn't show that the coupling matters little.", "r²SCAN binds monovalent Cu in halides too weakly against divalent Cu and the metal, by 0.3 to 0.5 eV for each Cu atom in our tests against measurement. So it makes the real CuCl, CuBr and CuI unstable, and halides with less Cu too stable.", "A partly filled 5f shell has several states in r²SCAN, and a calculation can end in one that is up to 0.1 eV per atom above the lowest, with another gap and another ranking of the magnetic orders.", "The moments on neptunium are the spins alone, without the orbital moment, which opposes the spin and is usually as large or larger. The real moments on neptunium, and their order, may be quite different, or they may vanish.", "r²SCAN puts the filled 5f levels of neptunium too high and the empty ones too low, so the real gap may be much wider than r²SCAN's, as it was by 1.5 to 2 eV in our tests of three dioxides."], "caution": "Some of these results are doubtful; see the notes after them.", "values": {"magnetic_order": "ferromagnetic", "kind_of_order_is_decided_in_this_method": false, "net_moment_μB_per_formula_unit": 3.0, "magnetisation_T": 0.16, "site_moments_μB": {"Cu": -0.05, "Np": 2.95}, "with_spin_orbit": {"sizes_of_spin_moments_μB": {"Np": 2.78}, "net_spin_moment_μB_per_formula_unit": 2.87}, "without_it_on_the_same_k_points": {"sizes_of_spin_moments_μB": {"Np": 2.95}, "net_spin_moment_μB_per_formula_unit": 3.0}, "list_of_orders": [{"order": "parallel spins", "energy_meV_per_magnetic_atom": 0}, {"order": "spins opposed in none of the Np–Np pairs at 6.14 Å, all at 6.29 Å and half at 6.99 Å", "energy_meV_per_magnetic_atom": 0.2}, {"order": "spins opposed in none of the Np–Np pairs at 6.14 Å, none at 6.29 Å and half at 6.99 Å", "energy_meV_per_magnetic_atom": 0.3}, {"order": "spins opposed in all of the Np–Np pairs at 6.14 Å, none at 6.29 Å and all at 6.99 Å", "energy_meV_per_magnetic_atom": 0.4}]}, "structure": {"cell": {"a": 6.137, "b": 6.291, "c": 12.491, "beta": 116.8}, "sites": [["Cu", "4e", 0.4434, 0.1587, 0.8463], ["Np", "2a", 0, 0, 0], ["Cl", "4e", 0.062, 0.1774, 0.8256], ["Cl", "4e", 0.2584, 0.6692, 0.0008], ["Cl", "4e", 0.4129, 0.1727, 0.1657]], "relaxed_in": "r²SCAN+rVV10", "starting_structure": "a calculated one from the Alexandria database"}, "ground_state": {"method": "r²SCAN+rVV10", "program": "dft", "energy_above_hull_meV_per_atom": 23}, "notes_on_the_results": {"notes": ["By their coarse meshes of k-points, the list's energies can be several meV off.", "The lowest orders that were compared lie within 1 meV per magnetic atom of each other, so in this method the crystal would order only below about 10 K, if at all, unless other pairs of spins couple more strongly.", "The crystal's relaxation moved far from the starting structure.", "The crystal's strongest bonds, judged by their lengths, formed chains before its relaxation, and now form a three-dimensional network.", "The magnetic order is undecided, since the lowest states are too close to rank with confidence. One of them has opposed spins and no net moment, and the values are for another.", "This is the lowest state found from 14 collinear starts. The list's distances and energies, per Np, are from rougher runs with fewer k-points, on the structure relaxed from parallel spins. With the full k-points, and relaxed only where that promised a gain, the best other state of short period (spins opposed in all of the pairs at 6.14 Å, none at 6.29 Å and all at 6.99 Å) lies 0.5 meV per Np higher. An order that turns over less often, as with two layers up and two down, or unevenly, as with one spin in four, lies closer to parallel spins, at +0.2 meV per Np with the full k-points, but isn't counted as the best other state. At least one more order whose period is longer than the shortest in its direction lies closer too, and isn't counted either. In the rougher runs, an opposed order at +0.8 meV per Np has a gap in r²SCAN+rVV10 that is 0.09 eV wider than parallel spins'. The list leaves out further states, from +0.6 up."]}}